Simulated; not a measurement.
{"material": "amorphous Tm₀.₇B₀.₃O₁.₅ on 4H-SiC", "family": "amorphous insulators on GaN and silicon carbide", "design": {"channel": "4H-SiC", "host": "Tm", "guest": "B", "share": 0.3, "nitrogen": 0}, "what": "one cell of amorphous Tm₀.₇B₀.₃O₁.₅", "formula": "Tm28B12O60", "method": "Quenched from the melt with the learned potential PET-MAD, which also gave the vibrations, and relaxed with its cell in r²SCAN (our DFT code). The gap with vibrations is from one snapshot, so its difference from the gap at rest is noisy. A gap is at Γ. It passes over one filled level for every 20 anions, and up to as many empty ones that are spread over fewer than ten atoms. The optical permittivity is from r²SCAN in VASP.", "check_against_measurements": {"summary": "Barriers for holes were compared with 18 photoemission values from three groups, mostly of simple oxides on GaN. A change of insulator within one group's values was 0.63 eV off, against 1.03 eV for predicting no change, but among the metal oxides alone it was hardly better than predicting no change. Barriers for electrons failed the same check (1.6 eV off, no better than no change), and oxynitrides, the interface's own dipole and the other properties are unchecked.", "properties": {"barrier for holes": {"bar": "missed, with an error in a change of 0.63 eV, where 0.5 was allowed and predicting no change gives 1.03", "least_change_taken_as_resolved": "0.65 eV"}}, "failed": {"barrier for electrons": "an error in a change of 1.63 eV, against a bar of 0.50 and 1.60 for predicting no change"}}, "known_limit": "Against 12 measured cases on GaN and SiC, ten of this method's conduction edges were within about 0.8 eV, as often high as low. MgO's was about 3 eV too low, and that of an oxide of Al and Ti 1.5 eV too high. So a change in the barrier for electrons between insulators was no better than predicting none. Where our DFT code holds a lanthanide's 4f shell in the core, it uses pslibrary's PAW files with an added f projector. That projector was set by agreement with VASP, so a repeat in VASP isn't wholly independent.", "caveats": ["The learned potential treated Tm as Lu. DFT has Tm with its 4f shell in the core, so the edges leave out any 4f levels.", "By our own rule, a cell is partly crystallised if its cations' strongest Bragg peak is over half a perfect crystal's. Glassy ones have 0.15 to 0.4 of it, and some lie between.", "The hybrid's gaps of these glasses can miss those of real films by about 2 eV either way. Silica's is 9.9 eV against a measured 8.9 (Afanas'ev and Stesmans, 2000), and MgO's barriers on GaN are 2.3 eV for holes and 0.1 for electrons, against a measured 1.2 and 2.8 (Supardan and colleagues, 2019)."], "quench_ps": 14.4, "partly_crystallised": false, "density_g_cm3": 7.703, "optical_permittivity_zz": 3.424, "gap_ev": {"r2scan": 4.877, "hse06": 5.918, "dielectric_dependent_pbe0": 7.06, "dielectric_dependent_pbe0_with_vibrations": 6.792}, "cations": {"B": {"anions_around": 3.083, "median_bond_angstrom": 1.376}, "Tm": {"anions_around": 6.679, "median_bond_angstrom": 2.268}}, "largest_force_left_ev_angstrom": 0.023, "structure_from_learned_potential": {"lattice_angstrom": [[10.714, 0.0, 0.0], [0.0, 10.714, 0.0], [0.0, 0.0, 10.714]], "sites_fractional": [["Tm", 0.6369, 0.5965, 0.124], ["Tm", 0.651, 0.7959, 0.4461], ["O", 0.8916, 0.1628, 0.3584], ["B", 0.6263, 0.7329, 0.68], ["B", 0.4805, 0.5643, 0.3648], ["O", 0.5247, 0.1152, 0.5163], ["Tm", 0.7034, 0.0877, 0.4191], ["B", 0.8619, 0.9628, 0.613], ["O", 0.1684, 0.0128, 0.3554], ["O", 0.7366, 0.9112, 0.2917], ["Tm", 0.1943, 0.6044, 0.7624], ["O", 0.779, 0.9518, 0.0085], ["Tm", 0.4605, 0.7396, 0.8999], ["B", 0.1715, 0.6505, 0.0445], ["O", 0.364, 0.6743, 0.7381], ["O", 0.236, 0.3981, 0.7892], ["O", 0.0119, 0.2494, 0.5261], ["Tm", 0.075, 0.0453, 0.1794], ["O", 0.6512, 0.1537, 0.2405], ["O", 0.4266, 0.504, 0.2599], ["Tm", 0.9651, 0.5567, 0.2219], ["Tm", 0.2499, 0.4455, 0.3807], ["Tm", 0.6235, 0.974, 0.13], ["O", 0.3075, 0.9731, 0.5632], ["O", 0.9557, 0.8839, 0.2393], ["O", 0.1982, 0.8147, 0.881], ["O", 0.2303, 0.9326, 0.0738], ["O", 0.0691, 0.6991, 0.0986], ["Tm", 0.3553, 0.1178, 0.0419], ["O", 0.1926, 0.1908, 0.1152], ["Tm", 0.743, 0.4977, 0.4787], ["O", 0.5743, 0.1225, 0.9885], ["B", 0.1565, 0.1221, 0.817], ["O", 0.9358, 0.4236, 0.8493], ["B", 0.1607, 0.8943, 0.9725], ["Tm", 0.0412, 0.8604, 0.7463], ["Tm", 0.0807, 0.3245, 0.0289], ["Tm", 0.3339, 0.4798, 0.0757], ["O", 0.9126, 0.423, 0.0747], ["Tm", 0.6059, 0.2798, 0.6217], ["O", 0.2434, 0.2367, 0.6388], ["O", 0.7837, 0.283, 0.9477], ["Tm", 0.8687, 0.0997, 0.9155], ["Tm", 0.3774, 0.0574, 0.3889], ["B", 0.8991, 0.2173, 0.4744], ["Tm", 0.4095, 0.0738, 0.697], ["O", 0.7941, 0.2175, 0.5478], ["O", 0.6046, 0.361, 0.4366], ["O", 0.2758, 0.1225, 0.859], ["O", 0.4954, 0.5443, 0.9775], ["O", 0.5347, 0.7848, 0.0991], ["O", 0.433, 0.2955, 0.7359], ["O", 0.7021, 0.4366, 0.6709], ["O", 0.6004, 0.6126, 0.3499], ["O", 0.9373, 0.5179, 0.5928], ["O", 0.1596, 0.4484, 0.1978], ["O", 0.0581, 0.584, 0.4078], ["Tm", 0.5127, 0.3029, 0.2692], ["B", 0.844, 0.4089, 0.9521], ["O", 0.4061, 0.5731, 0.4653], ["O", 0.8706, 0.9865, 0.7376], ["Tm", 0.3503, 0.7669, 0.5426], ["O", 0.8545, 0.4302, 0.3285], ["O", 0.9384, 0.7168, 0.8364], ["O", 0.0625, 0.2038, 0.8543], ["O", 0.04, 0.9467, 0.9652], ["Tm", 0.8113, 0.2844, 0.1961], ["Tm", 0.9018, 0.7921, 0.0184], ["O", 0.2476, 0.7558, 0.3606], ["O", 0.2931, 0.6827, 0.0778], ["O", 0.1688, 0.5481, 0.9632], ["O", 0.7151, 0.6763, 0.6014], ["O", 0.948, 0.1729, 0.0922], ["O", 0.483, 0.9616, 0.8669], ["O", 0.6075, 0.1195, 0.7702], ["O", 0.1262, 0.0378, 0.7284], ["O", 0.1391, 0.745, 0.6119], ["O", 0.4734, 0.8644, 0.3837], ["B", 0.3068, 0.3145, 0.7216], ["Tm", 0.5898, 0.3522, 0.9562], ["O", 0.8579, 0.7487, 0.3824], ["O", 0.7558, 0.9446, 0.5479], ["O", 0.5407, 0.8061, 0.6213], ["O", 0.9788, 0.9435, 0.5507], ["Tm", 0.0686, 0.7991, 0.42], ["O", 0.8142, 0.6702, 0.1418], ["Tm", 0.1327, 0.0873, 0.5351], ["B", 0.5652, 0.0626, 0.8754], ["Tm", 0.3588, 0.8237, 0.2107], ["B", 0.8498, 0.8449, 0.2983], ["O", 0.336, 0.2652, 0.3663], ["O", 0.6379, 0.7124, 0.8049], ["O", 0.4291, 0.0207, 0.1982], ["O", 0.1525, 0.4851, 0.577], ["B", 0.0443, 0.5363, 0.5251], ["O", 0.4245, 0.3044, 0.0708], ["O", 0.7433, 0.5005, 0.9433], ["Tm", 0.8057, 0.5771, 0.7685], ["Tm", 0.0471, 0.3491, 0.6991], ["O", 0.6458, 0.3955, 0.1465]]}, "structure_after_r2scan": {"lattice_angstrom": [[10.792, 0.134, 0.199], [0.134, 11.0, -0.242], [0.199, -0.242, 10.58]], "sites_fractional": [["Tm", 0.644, 0.5948, 0.119], ["Tm", 0.6482, 0.7954, 0.4483], ["O", 0.8961, 0.1504, 0.3464], ["B", 0.6195, 0.7306, 0.6838], ["B", 0.4788, 0.5654, 0.3588], ["O", 0.5252, 0.1242, 0.5198], ["Tm", 0.7026, 0.0809, 0.4179], ["B", 0.8607, 0.9553, 0.6199], ["O", 0.1781, 0.026, 0.3588], ["O", 0.7383, 0.9047, 0.2945], ["Tm", 0.1804, 0.6027, 0.7615], ["O", 0.8022, 0.9346, 0.0254], ["Tm", 0.4419, 0.7067, 0.9042], ["B", 0.1882, 0.6509, 0.0546], ["O", 0.3557, 0.6581, 0.7323], ["O", 0.2053, 0.4003, 0.7796], ["O", 0.0043, 0.23, 0.5232], ["Tm", 0.0614, 0.0473, 0.198], ["O", 0.658, 0.1518, 0.2406], ["O", 0.4307, 0.4981, 0.2545], ["Tm", 0.9727, 0.5463, 0.2141], ["Tm", 0.2544, 0.4442, 0.376], ["Tm", 0.6326, 0.9617, 0.1267], ["O", 0.3143, 0.9829, 0.5648], ["O", 0.9606, 0.878, 0.2531], ["O", 0.2121, 0.8056, 0.8882], ["O", 0.2385, 0.9324, 0.0797], ["O", 0.083, 0.6936, 0.116], ["Tm", 0.3456, 0.1142, 0.0482], ["O", 0.1835, 0.1833, 0.1376], ["Tm", 0.7408, 0.5019, 0.4744], ["O", 0.6403, 0.1028, 0.9776], ["B", 0.1409, 0.1298, 0.8224], ["O", 0.9338, 0.4369, 0.8397], ["B", 0.171, 0.8891, 0.9803], ["Tm", 0.0461, 0.8628, 0.7575], ["Tm", 0.0861, 0.2957, 0.0225], ["Tm", 0.3385, 0.4687, 0.0724], ["O", 0.9236, 0.4158, 0.0668], ["Tm", 0.591, 0.2991, 0.6095], ["O", 0.2236, 0.2293, 0.6369], ["O", 0.7964, 0.2901, 0.9386], ["Tm", 0.8504, 0.094, 0.9249], ["Tm", 0.379, 0.0672, 0.3908], ["B", 0.896, 0.207, 0.4657], ["Tm", 0.3924, 0.103, 0.7015], ["O", 0.7844, 0.2219, 0.5326], ["O", 0.6025, 0.3742, 0.4275], ["O", 0.2405, 0.1727, 0.885], ["O", 0.4995, 0.5328, 0.9714], ["O", 0.5389, 0.7809, 0.0924], ["O", 0.4062, 0.3159, 0.7045], ["O", 0.6987, 0.443, 0.6699], ["O", 0.5968, 0.6146, 0.3451], ["O", 0.9299, 0.5169, 0.5847], ["O", 0.1662, 0.4407, 0.1905], ["O", 0.058, 0.5822, 0.4034], ["Tm", 0.5194, 0.3001, 0.2603], ["B", 0.8522, 0.412, 0.9474], ["O", 0.3989, 0.5825, 0.459], ["O", 0.8675, 0.9785, 0.7475], ["Tm", 0.3466, 0.7732, 0.5482], ["O", 0.8614, 0.4279, 0.3248], ["O", 0.9549, 0.7096, 0.8341], ["O", 0.0296, 0.1954, 0.8346], ["O", 0.0499, 0.9361, 0.9752], ["Tm", 0.812, 0.2859, 0.1939], ["Tm", 0.9211, 0.7822, 0.0292], ["O", 0.2492, 0.7688, 0.3659], ["O", 0.3075, 0.6775, 0.0907], ["O", 0.1904, 0.5587, 0.9613], ["O", 0.7126, 0.677, 0.6012], ["O", 0.9477, 0.1678, 0.088], ["O", 0.463, 0.0256, 0.875], ["O", 0.5821, 0.1815, 0.7849], ["O", 0.154, 0.0265, 0.7484], ["O", 0.143, 0.7479, 0.6136], ["O", 0.4783, 0.8711, 0.3825], ["B", 0.2812, 0.3219, 0.7072], ["Tm", 0.6055, 0.3526, 0.9436], ["O", 0.8537, 0.7453, 0.3856], ["O", 0.7574, 0.9461, 0.5527], ["O", 0.5343, 0.8023, 0.6281], ["O", 0.9808, 0.934, 0.5596], ["Tm", 0.0654, 0.7833, 0.4228], ["O", 0.8227, 0.6612, 0.1414], ["Tm", 0.1271, 0.0727, 0.5465], ["B", 0.5662, 0.0983, 0.8771], ["Tm", 0.3644, 0.8307, 0.2149], ["B", 0.8513, 0.8396, 0.3054], ["O", 0.3459, 0.2714, 0.3628], ["O", 0.6269, 0.7092, 0.8089], ["O", 0.4378, 0.0246, 0.1948], ["O", 0.1432, 0.4761, 0.5657], ["B", 0.0386, 0.53, 0.5172], ["O", 0.4349, 0.292, 0.057], ["O", 0.7472, 0.5028, 0.9471], ["Tm", 0.804, 0.5813, 0.7685], ["Tm", 0.0308, 0.3474, 0.6883], ["O", 0.6504, 0.3942, 0.1417]]}, "run_times": ["r²SCAN and HSE06 on the channel's crystal in our DFT code (8 atoms): 8 s on 16 vCPUs (Intel Xeon).", "melt, quench and vibrations of the glass with PET-MAD, 6 runs (100 atoms): 1,548 to 2,704 s each on 4 vCPUs (AMD EPYC).", "r²SCAN relaxation of the glass in our DFT code, 6 runs (100 atoms): 203 to 672 s each on 16 vCPUs (Intel Xeon).", "levels of the glass in our DFT code, once with HSE06 and twice with dielectric-dependent PBE0, 6 runs (100 atoms): 227 to 476 s each on 16 vCPUs (Intel Xeon).", "melt and quench of the insulator on the channel with PET-MAD, 10 runs (280 atoms): 1,419 to 1,628 s each on 16 vCPUs (AMD EPYC).", "r²SCAN relaxation of the stack in our DFT code, 10 runs (376 atoms): 311 to 548 s each on 16 vCPUs (Intel Xeon)."]}